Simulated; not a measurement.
{"material": "CuBe", "structure_type": "space group Pm-3m", "space_group": "Pm-3m (221)", "method": "Plane-wave PAW DFT, on a perfect, fully ordered crystal. r²SCAN, PBEsol and RPBE each relaxed it at 0 K within its space group, and searched its primitive cell for a lower electronic or magnetic state. Each keeps its own lattice. The main method is r²SCAN, whose lattice and moments any further method takes, with no such search. Spin–orbit coupling is left out unless it's named. Each film or square line is a flawless single crystal at 295 K, with the bulk's bands, and with walls that are assumed to scatter every electron diffusely. Grain boundaries, liners, surface states and confinement are left out, so the narrowest widths only show that model's limit. It's solved in the relaxation-time approximation, in which each state takes the transport time of the nearest patch of the Fermi surface in the bulk's full Boltzmann solution for scattering by phonons. A mean is over 192 evenly spread orientations, as for long grains in series.", "lab_check": "This model passed its lab check on elemental metals' films. With diffuse faces the main method differed from 16 measured rises in resistivity of thin single-crystal films, of 6 elemental metals and nearly all from one laboratory, by 39% on average (12 too low), where our limit for passing is 50%, and gave about half of the one magnet's. It differed from 12 less certain values by a factor of 1.5 on average. An earlier study of this model missed a stricter limit on more films. Lines are unchecked. No compound has a firm check.", "conventional_cell_by_method": {"r²SCAN": {"a_A": 2.6728}, "PBEsol": {"a_A": 2.6633}, "RPBE": {"a_A": 2.7197}}, "primitive_cell_in_r²SCAN": {"vectors_A": [[2.6728, 0.0, 0.0], [0.0, 2.6728, 0.0], [0.0, 0.0, 2.6728]], "fractional_sites": [["Cu", 0.0, 0.0, 0.0], ["Be", 0.5, 0.5, 0.5]]}, "largest_difference_from_a_fuller_solution_on_the_Cartesian_axes_at_5_to_20_nm_percent": {"r²SCAN": 0.9, "PBEsol": 0.9, "RPBE": 0.8}, "widths_nm": [2, 3, 4, 5, 7, 10, 15, 20, 30, 50], "mean_resistivity_uohm_cm": {"r²SCAN": {"bulk": 3.84, "film": [16.9, 13.1, 11.0, 9.69, 8.13, 6.89, 5.88, 5.35, 4.82, 4.4], "line": [34.8, 24.6, 19.5, 16.4, 12.8, 10.1, 7.92, 6.85, 5.79, 4.96]}, "PBEsol": {"bulk": 3.99, "film": [17.1, 13.2, 11.1, 9.83, 8.26, 7.03, 6.01, 5.49, 4.96, 4.54], "line": [34.8, 24.7, 19.6, 16.5, 12.9, 10.2, 8.04, 6.98, 5.92, 5.09]}, "RPBE": {"bulk": 4.4, "film": [18.2, 14.1, 11.9, 10.5, 8.87, 7.57, 6.51, 5.96, 5.41, 4.98], "line": [36.5, 25.9, 20.6, 17.4, 13.6, 10.8, 8.6, 7.5, 6.4, 5.55]}}, "least_and_most_of_the_orientations_tried_in_r²SCAN_uohm_cm": {"film": {"5 nm": [7.55, 10.9], "10 nm": [5.96, 7.44], "20 nm": [4.99, 5.57]}, "line": {"5 nm": [12.8, 17.8], "10 nm": [8.53, 10.7], "20 nm": [6.24, 7.12]}}, "by_top_face_in_r²SCAN_uohm_cm": {"(001), with the current along [100]": {"film": {"5 nm": 8.89, "10 nm": 6.54, "20 nm": 5.22}, "line": {"5 nm": 13.0, "10 nm": 8.66, "20 nm": 6.34}}, "(001), with the current at right angles to [100]": {"film": {"5 nm": 8.89, "10 nm": 6.54, "20 nm": 5.22}, "line": {"5 nm": 13.0, "10 nm": 8.66, "20 nm": 6.34}}, "(110), with the current along [001]": {"film": {"5 nm": 7.55, "10 nm": 5.96, "20 nm": 4.99}, "line": {"5 nm": 12.8, "10 nm": 8.53, "20 nm": 6.24}}, "(110), with the current at right angles to [001]": {"film": {"5 nm": 9.34, "10 nm": 6.88, "20 nm": 5.39}, "line": {"5 nm": 17.7, "10 nm": 10.6, "20 nm": 7.03}}, "(111), with the current along [10-1]": {"film": {"5 nm": 10.9, "10 nm": 7.44, "20 nm": 5.57}, "line": {"5 nm": 17.8, "10 nm": 10.7, "20 nm": 7.12}}, "(111), with the current at right angles to [10-1]": {"film": {"5 nm": 10.9, "10 nm": 7.44, "20 nm": 5.57}, "line": {"5 nm": 16.3, "10 nm": 10.0, "20 nm": 6.83}}}, "mean_resistivity_of_a_10_nm_line": {"range_across_methods_as_percent_of_their_mean": 7.3, "over_copper's_in_the_same_functional": {"r²SCAN": 1.24, "PBEsol": 1.27, "RPBE": 1.25}}, "mean_resistivity_of_a_5_nm_line": {"range_across_methods_as_percent_of_their_mean": 5.9, "over_copper's_in_the_same_functional": {"r²SCAN": 1.13, "PBEsol": 1.15, "RPBE": 1.12}}, "run_times": ["r²SCAN relaxation of the crystal, with a search for lower electronic states, in the DFT code (2 atoms): 15 s on 32 vCPUs (Intel Xeon).", "PBEsol relaxation of the crystal, with a search for lower electronic states, in the DFT code (2 atoms): 10 s on 32 vCPUs (AMD EPYC).", "RPBE relaxation of the crystal, with a search for lower electronic states, in the DFT code (2 atoms): 22 s on 32 vCPUs (AMD EPYC).", "r²SCAN phonons and phonon-limited resistivity, in the DFT code (2 atoms): 31 s on one H100.", "PBEsol phonons and phonon-limited resistivity, in the DFT code (2 atoms): 28 s on one H100.", "RPBE phonons and phonon-limited resistivity, in the DFT code (2 atoms): 27 s on one H100."]}